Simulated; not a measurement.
{"formula": "CaAu2GeSe2S2", "space_group": "C2", "property": "refractive index and optical absorption", "method": {"name": "r²SCAN+rVV10 by independent particles, moved to HSE06's gap, without excitons, local fields, phonons or spin–orbit coupling", "program": "dft", "known_error": "In our tests on 54 crystals with direct gaps over 1.2 eV, it missed the refractive index measured below the gap by 3% on average, while Abbe numbers were about a quarter too high, and absorption near the edge was often only half the measured."}, "notes": ["Local fields would lower the index and the absorption most for light polarised perpendicular to its layers. In our tests on four layered semiconductors, that index less the one within the layers was 0.2 to 0.6 too high, so a large birefringence may be half the real one, and a small one many times too small or of the wrong sign. If p, d or f levels of Au form a band edge, spin–orbit coupling mixes them, which can brighten a weak or forbidden transition, though not one that parity forbids, and can shrink the spread between polarisations.", "The onsets share the error of HSE06's gap. In our tests on 150 semiconductors to which it gave 1 to 4 eV, HSE06 missed the measured gap by 0.3 eV on average, and was up to about 1 eV too narrow in ionic ones.", "Coordinates of k are in the reciprocal axes of the conventional cell.", "The remaining notes are on the crystal's structure and ground state.", "The gap in r²SCAN+rVV10 is typically 20 to 30% too narrow, by our tests."], "caution": "Some of these results are doubtful; see the notes after them.", "values": {"refractive_index_at_long_wavelengths": 2.62, "electronic_permittivity": 6.85, "refractive_index_at_589_nm": 2.85, "refractive_index_at_589_nm_by_polarisation": {"along b": 2.76, "nearly perpendicular to the bc plane": 2.85, "at 8° from c": 2.94}, "birefringence_at_long_wavelengths": 0.184, "birefringence_at_589_nm": 0.175, "abbe_number": null, "onset_of_direct_absorption_at_1_per_μm_eV": 2.68, "onset_above_band_gap_eV": 0.97, "onset_of_direct_absorption_at_10_per_μm_eV": 3.1, "direct_absorption_at_589_nm_per_μm": 0.35, "efficiency_of_an_ideal_solar_cell_0.5_μm_thick_by_direct_absorption_percent": 10.1}, "structure": {"cell": {"a": 10.697, "b": 7.042, "c": 6.424, "beta": 125.86}, "sites": [["Ca", "2a", 0, 0, 0], ["Au", "2b", 0, 0.287, 0.5], ["Au", "2b", 0, 0.7168, 0.5], ["Ge", "2a", 0, 0.513, 0], ["Se", "4c", 0.1667, 0.3127, 0.9663], ["S", "4c", 0.1487, 0.7007, 0.3454]], "relaxed_in": "r²SCAN+rVV10", "starting_structure": "a calculated one from the Open Quantum Materials Database"}, "ground_state": {"method": "r²SCAN+rVV10", "program": "dft", "energy_above_hull_meV_per_atom": 89, "magnetic_order": "none"}, "notes_on_the_results": {"notes": ["Every transition is moved up by 0.53 eV, which makes the least direct gap 1.95 eV, as in HSE06. The band gap in HSE06 is 1.71 eV, and without phonons nothing is absorbed between the two.", "The transition across r²SCAN+rVV10's least direct gap, at the zone-boundary point k = (1, 0, 0), is weak: its Kane energy 2|p|²/m is 0.21 eV, as a mean over polarisations. The first transition at that point whose mean Kane energy is 1 eV or more lies 1.33 eV higher.", "Direct absorption that is under 1 per μm, but can still matter in a thick piece, begins at the least direct gap of 1.95 eV.", "Some polarisation reaches 1 per μm at 2.13 eV, and at 2.85 eV all of them do, a spread of 0.72 eV. The first polarisation lies along b and the last at 11° from c, 90° apart.", "Up to 9 eV, the mean ε₂, smoothed by 0.1 eV, has peaks of 8.8 at 4.4 eV and 10 at 5.5 eV.", "Light of 589 nm lies above the direct gap, so the index there is the real part of a complex one, which we haven't tested and which can change fast with the wavelength. The mean index rises by 0.2062 from 656 to 486 nm, for an Abbe number of 9.0, which doesn't count, since the crystal absorbs at or near those wavelengths.", "Sunlight (AM1.5G) offers 22.2 mA/cm² above the band gap of 1.71 eV, of which a film 500 nm thick on a mirror, with no reflection at its front, absorbs 8.0 by direct transitions. With only the radiative loss of a perfect absorber with that gap, a film's efficiency would be 10.1%.", "Spin–orbit coupling, which is left out, narrows the least direct gap by 0.06 eV, and may move the onsets by as much."]}, "run_times": {"this_property": ["HSE06 single point with band energies (8 atoms, 75 k-points, bands at 3 k-points): 30 s on 16 vCPUs (AMD EPYC).", "r²SCAN+rVV10 single point with independent-particle optics (8 atoms, 105 k-points, 95 bands, k·p interpolation between the k-points): 35 s on 4 vCPUs (AMD EPYC).", "r²SCAN+rVV10 single point with independent-particle optics (8 atoms, 105 k-points, 1 k-point for the optics, 18 empty bands): 24 s on 4 vCPUs (AMD EPYC).", "Together these used 12 vCPU-minutes."]}}